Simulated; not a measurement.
{"formula": "La6Ge2BiTe3", "space_group": "C2/m", "property": "orbital make-up of the electronic states", "method": {"name": "r²SCAN+rVV10, with Löwdin's projections of the states", "program": "our DFT code", "known_error": "In our tests on 61 crystals, our DFT code and VASP agreed within 0.05 eV on a centre and 1 point on a share nine times in ten, but another choice of orbitals often changes a share by 10 to 60% of itself, and typically moves a centre by 0.1 eV, or by 0.3 for an early metal's d and 0.7 for a metal's p."}, "notes": ["Our DFT code projects the states on free atoms' orbitals, made orthogonal by Löwdin's method, and our own script averages over energy, so counts and shares are approximate.", "A shell's centre is the mean energy of the middle 80% of its filled states, over all its element's atoms, and its marks are the means around their 10% and 90% points. Its count includes its share of the bonds, so a formally empty shell has one too.", "Energies are from the Fermi level, and states are counted down to −12 eV, or −17 for La 5d, Ge 4s, Ge 4p, Bi 6s, Bi 6p, Te 5s and Te 5p. A shell may have gaps between its marks, so its centre is a mean and needn't be a level. Weight in a distant band can pull a mark far out, and the centre too.", "Densities of states are of both spins, and are converged to about 5%, except beside narrow peaks and in dips. Those at the Fermi level are averaged over about 0.1 eV, so beside a steep edge they take in its tail.", "The rest of the states lies in shells that aren't named, such as most elements' outer s, or in no orbital, as between the atoms. Most metals' empty p shells aren't projected on, so their neighbours' counts and shares take in part of that weight.", "The d shell of La is wide enough to take in part of the neighbours' states, so its weight in the filled states and at the Fermi level can be too high.", "The f shell of La is empty in the free atom, so its count is mixed in from other states, and its weight in the filled states and at the Fermi level depends much on the projection.", "These states are calculated without spin–orbit coupling, which would split Bi 6p and Te 5p."], "values": {"filled_shells": {"La 5d": {"electrons_per_atom": 2.0, "centre_eV": null, "lower_mark_eV": null, "upper_mark_eV": -0.8}, "La 4f": {"electrons_per_atom": 0.2, "centre_eV": -1.78, "lower_mark_eV": -4.6, "upper_mark_eV": -0.7}, "Ge 4s": {"electrons_per_atom": 1.4, "centre_eV": -7.54, "lower_mark_eV": -7.7, "upper_mark_eV": -7.2}, "Ge 4p": {"electrons_per_atom": 3.1, "centre_eV": -1.26, "lower_mark_eV": -2.0, "upper_mark_eV": -0.9}, "Bi 6s": {"electrons_per_atom": 1.5, "centre_eV": -10.66, "lower_mark_eV": -10.7, "upper_mark_eV": -10.6}, "Bi 6p": {"electrons_per_atom": 3.6, "centre_eV": -2.08, "lower_mark_eV": -3.2, "upper_mark_eV": -1.5}, "Te 5s": {"electrons_per_atom": 1.6, "centre_eV": -11.73, "lower_mark_eV": -11.9, "upper_mark_eV": -11.5}, "Te 5p": {"electrons_per_atom": 4.5, "centre_eV": -3.49, "lower_mark_eV": -4.2, "upper_mark_eV": -2.4}}, "states_at_the_fermi_level_per_eV_per_atom": 0.24, "mean_states_per_eV_per_atom_in_ranges_from_the_fermi_level": {"−1.5 to 0 eV": 0.62, "−0.3 to 0 eV": 0.19, "0 to 0.3 eV": 0.35, "0 to 1.5 eV": 0.72}, "shares_at_the_fermi_level_percent": {"La 5d": 75, "La 4f": 9, "Ge 4p": 6, "Te 5p": 4, "Bi 6p": 2, "the rest": 4}, "states_at_the_fermi_level_per_eV_per_atom_of_its_element": {"La 5d": 0.36, "La 4f": 0.042, "Ge 4s": 0.001, "Ge 4p": 0.081, "Bi 6s": 0.001, "Bi 6p": 0.065, "Te 5s": 0.001, "Te 5p": 0.041}}, "structure": {"cell": {"a": 19.874, "b": 4.529, "c": 9.168, "beta": 103.61}, "sites": [["La", "4i", 0.1684, 0, 0.1055], ["La", "4i", 0.1729, 0, 0.5696], ["La", "4i", 0.4907, 0, 0.7462], ["Ge", "4i", 0.3326, 0, 0.6658], ["Bi", "2a", 0, 0, 0], ["Te", "2c", 0, 0, 0.5], ["Te", "4i", 0.3367, 0, 0.1665]], "relaxed_in": "r²SCAN+rVV10", "starting_structure": "a calculated one from the Alexandria database"}, "ground_state": {"method": "r²SCAN+rVV10", "program": "our DFT code", "energy_above_hull_meV_per_atom": 3, "magnetic_order": "none"}, "notes_on_the_results": {"notes": ["Part of La 5d lies far down, among the s bands, which pull its lower mark down to −7.4 eV, and can pull its centre too, which comes out at −2.44 eV, so neither is given as a value.", "Within 1.5 eV of the Fermi level the density of states, per eV and atom and averaged over about 0.1 eV, is highest (1.74) at −1.15 eV. It stays above half of that from −1.63 to −0.93 eV, which reaches beyond those 1.5 eV. Within 1.5 eV of the Fermi level it is lowest (0.051) at −0.60 eV."]}, "run_times": {"this_property": ["Our DFT code, r²SCAN+rVV10 single point with density of states (12 atoms, 256 k-points, 1,800-point k-mesh for the density of states): 2.4 min on 16 vCPUs (AMD EPYC)."]}}